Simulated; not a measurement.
{"formula": "Li2CdGeS4", "space_group": "Pmn2_1", "property": "Raman spectrum", "method": {"name": "harmonic modes at Γ, from force constants, Born charges and Raman tensors by perturbation theory in r²SCAN, with Placzek's formula for a powder's areas at 532 nm and 300 K, off resonance", "program": "The DFT code, with our own scripts for the modes, their symmetries and their areas", "known_error": "In our tests on 40 insulators, half of 110 measured Raman lines were met within 1.4%, and nine in ten within 7%; the line of largest area was the one that is measured strongest in 8 of 10 crystals (whose spectra we took from memory), and no efficiency was set against a measured one."}, "notes": ["Strongest means of largest area. Widths aren't calculated, and a narrow line may stand taller.", "Only a few kinds of bond are examined in naming a mode's motion, so it may also stretch others.", "The remaining notes are on the crystal's structure and ground state.", "The gap in r²SCAN is typically 20 to 30% too narrow, by our tests."], "caution": "Some of these results are doubtful; see the notes after them.", "values": {"lines_allowed_by_symmetry": 45, "strongest_line_cm-1": 364, "strongest_line_percent_of_area": 24, "strongest_line_efficiency_1e-9_per_cm_per_sr": 310, "total_efficiency_1e-9_per_cm_per_sr": 1300, "lines": [{"frequency_cm-1": 48, "symmetry": "A2", "area_percent_of_strongest": null, "kinetic_energy_and_motion": "Cd 68%, S 19%"}, {"frequency_cm-1": 60, "symmetry": "A1", "area_percent_of_strongest": 20, "kinetic_energy_and_motion": "Cd 76%, S 21%"}, {"frequency_cm-1": 68, "symmetry": "B2", "area_percent_of_strongest": 1, "kinetic_energy_and_motion": "Cd 77%"}, {"frequency_cm-1": 79, "symmetry": "B1", "area_percent_of_strongest": 8, "kinetic_energy_and_motion": "S 46%, Cd 44%"}, {"frequency_cm-1": 84, "symmetry": "A2", "area_percent_of_strongest": 19, "kinetic_energy_and_motion": "S 83%, Li 17%; turns GeS₄ groups"}, {"frequency_cm-1": 86, "symmetry": "A1", "area_percent_of_strongest": 13, "kinetic_energy_and_motion": "S 45%, Ge 33%, Cd 17%; shifts GeS₄ groups"}, {"frequency_cm-1": 92, "symmetry": "B2", "area_percent_of_strongest": 4, "kinetic_energy_and_motion": "Cd 41%, S 30%, Ge 27%"}, {"frequency_cm-1": 103, "symmetry": "A1", "area_percent_of_strongest": 4, "kinetic_energy_and_motion": "Cd 43%, Ge 32%, S 22%"}, {"frequency_cm-1": 117, "symmetry": "B2", "area_percent_of_strongest": 8, "kinetic_energy_and_motion": "Ge 43%, S 34%, Cd 19%; shifts GeS₄ groups"}, {"frequency_cm-1": 131, "symmetry": "A2", "area_percent_of_strongest": 10, "kinetic_energy_and_motion": "Ge 44%, S 39%, Cd 16%; shifts GeS₄ groups"}, {"frequency_cm-1": 147, "symmetry": "A2", "area_percent_of_strongest": 6, "kinetic_energy_and_motion": "S 78%, Li 20%; bends GeS₄ groups"}, {"frequency_cm-1": 153, "symmetry": "B1", "area_percent_of_strongest": "<1", "kinetic_energy_and_motion": "S 69%, Li 17%; bends GeS₄ groups"}, {"frequency_cm-1": 167, "symmetry": "A1", "area_percent_of_strongest": 36, "kinetic_energy_and_motion": "S 55%, Ge 30%"}, {"frequency_cm-1": 170, "symmetry": "B1", "area_percent_of_strongest": 9, "kinetic_energy_and_motion": "S 52%, Ge 29%; bends GeS₄ groups"}, {"frequency_cm-1": 189, "symmetry": "B1", "area_percent_of_strongest": "<1", "kinetic_energy_and_motion": "S 96%; turns GeS₄ groups"}, {"frequency_cm-1": 191, "symmetry": "A2", "area_percent_of_strongest": 6, "kinetic_energy_and_motion": "S 73%, Li 20%"}, {"frequency_cm-1": 193, "symmetry": "B2", "area_percent_of_strongest": "<1", "kinetic_energy_and_motion": "S 78%; turns GeS₄ groups"}, {"frequency_cm-1": 221, "symmetry": "B1", "area_percent_of_strongest": "<1", "kinetic_energy_and_motion": "S 78%; turns GeS₄ groups"}, {"frequency_cm-1": 224, "symmetry": "A2", "area_percent_of_strongest": "<1", "kinetic_energy_and_motion": "S 79%; turns GeS₄ groups"}, {"frequency_cm-1": 240, "symmetry": "B2", "area_percent_of_strongest": 6, "kinetic_energy_and_motion": "S 79%; bends GeS₄ groups"}, {"frequency_cm-1": 241, "symmetry": "A1", "area_percent_of_strongest": 34, "kinetic_energy_and_motion": "S 83%; stretches Cd–S"}, {"frequency_cm-1": 257, "symmetry": "A1", "area_percent_of_strongest": 7, "kinetic_energy_and_motion": "S 77%; bends GeS₄ groups"}, {"frequency_cm-1": 260, "symmetry": "B2", "area_percent_of_strongest": 8, "kinetic_energy_and_motion": "S 82%; bends GeS₄ groups"}, {"frequency_cm-1": 273, "symmetry": "A1", "area_percent_of_strongest": 27, "kinetic_energy_and_motion": "S 86%; bends GeS₄ groups"}, {"frequency_cm-1": 273, "symmetry": "B2", "area_percent_of_strongest": 11, "kinetic_energy_and_motion": "S 82%; bends GeS₄ groups"}, {"frequency_cm-1": 331, "symmetry": "B2", "area_percent_of_strongest": "<1", "kinetic_energy_and_motion": "S 53%, Li 46%"}, {"frequency_cm-1": 340, "symmetry": "B1", "area_percent_of_strongest": "<1", "kinetic_energy_and_motion": "Li 83%"}, {"frequency_cm-1": 345, "symmetry": "A2", "area_percent_of_strongest": "<1", "kinetic_energy_and_motion": "Li 82%, S 18%"}, {"frequency_cm-1": 346, "symmetry": "A1", "area_percent_of_strongest": 11, "kinetic_energy_and_motion": "Li 85%"}, {"frequency_cm-1": 353, "symmetry": "A1", "area_percent_of_strongest": 6, "kinetic_energy_and_motion": "Li 79%, S 18%"}, {"frequency_cm-1": 356, "symmetry": "B2", "area_percent_of_strongest": 5, "kinetic_energy_and_motion": "Li 87%"}, {"frequency_cm-1": 359, "symmetry": "B1", "area_percent_of_strongest": 2, "kinetic_energy_and_motion": "Li 76%, S 24%"}, {"frequency_cm-1": 360, "symmetry": "A2", "area_percent_of_strongest": "<1", "kinetic_energy_and_motion": "Li 75%, S 23%"}, {"frequency_cm-1": 364, "symmetry": "A1", "area_percent_of_strongest": 100, "kinetic_energy_and_motion": "S 88%; stretches Ge–S symmetrically"}, {"frequency_cm-1": 369, "symmetry": "B2", "area_percent_of_strongest": 2, "kinetic_energy_and_motion": "Li 74%, S 25%"}, {"frequency_cm-1": 372, "symmetry": "B1", "area_percent_of_strongest": 9, "kinetic_energy_and_motion": "S 67%, Ge 26%; stretches Ge–S antisymmetrically"}, {"frequency_cm-1": 376, "symmetry": "A1", "area_percent_of_strongest": 14, "kinetic_energy_and_motion": "Li 42%, S 40%, Ge 18%"}, {"frequency_cm-1": 377, "symmetry": "A2", "area_percent_of_strongest": 7, "kinetic_energy_and_motion": "S 67%, Ge 31%; stretches Ge–S antisymmetrically"}, {"frequency_cm-1": 384, "symmetry": "A1", "area_percent_of_strongest": 10, "kinetic_energy_and_motion": "S 68%, Ge 31%; stretches Ge–S antisymmetrically"}, {"frequency_cm-1": 388, "symmetry": "A2", "area_percent_of_strongest": "<1", "kinetic_energy_and_motion": "Li 80%, S 20%"}, {"frequency_cm-1": 388, "symmetry": "B1", "area_percent_of_strongest": 1, "kinetic_energy_and_motion": "Li 80%, S 20%"}, {"frequency_cm-1": 388, "symmetry": "B2", "area_percent_of_strongest": "<1", "kinetic_energy_and_motion": "S 68%, Ge 31%; stretches Ge–S antisymmetrically"}, {"frequency_cm-1": 394, "symmetry": "A1", "area_percent_of_strongest": 5, "kinetic_energy_and_motion": "Li 47%, S 43%"}, {"frequency_cm-1": 396, "symmetry": "B2", "area_percent_of_strongest": 1, "kinetic_energy_and_motion": "S 62%, Ge 27%; stretches Ge–S antisymmetrically"}, {"frequency_cm-1": 415, "symmetry": "B2", "area_percent_of_strongest": 2, "kinetic_energy_and_motion": "Li 52%, S 40%"}], "optical_modes_by_where_symmetry_allows_them": {"Raman": "10A2", "Raman and infrared": "13A1 + 9B1 + 13B2"}, "mean_electronic_permittivity": 4.54}, "structure": {"cell": {"a": 7.775, "b": 6.856, "c": 6.403}, "sites": [["Li", "4b", 0.2462, 0.1703, 0], ["Cd", "2a", 0, 0.3513, 0.4987], ["Ge", "2a", 0, 0.6738, 1.001], ["S", "2a", 0, 0.365, 0.8981], ["S", "2a", 0, 0.6926, 0.3473], ["S", "4b", 0.2289, 0.8319, 0.8797]], "relaxed_in": "r²SCAN", "starting_structure": "a measured one from the Crystallography Open Database"}, "ground_state": {"method": "r²SCAN", "program": "dft", "energy_above_hull_meV_per_atom": 0, "magnetic_order": "none"}, "notes_on_the_results": {"notes": ["Its lines under 50 cm⁻¹ aren't counted among the strongest, in the shares or in the efficiencies. They lie close to the laser's own line, and their areas go nearly as the inverse square of an unsure frequency. As calculated, and in percent of the strongest line above 50 cm⁻¹, the area is 31 at 48 cm⁻¹.", "In the vibration at 364 cm⁻¹, with the largest move of an atom taken as 0.1 Å, the first-order changes of length include +0.05 to +0.11 Å for Ge–S (2.22 Å long), −0.12 to +0.03 Å for Li–S (2.39 to 2.45 Å long, and changing most at 2.42) and −0.05 to −0.02 Å for Cd–S (2.53 to 2.57 Å long, and changing most at 2.53).", "For the three strongest lines above 50 cm⁻¹, the sites with at least 15% of the kinetic energy are: S2 (37%), S3 (27%) and S1 (24%) in the A1 line at 364 cm⁻¹; S3 (37%) and Ge (30%) in the A1 line at 167 cm⁻¹; S1 (61%) and S2 (20%) in the A1 line at 241 cm⁻¹. An element's sites are numbered in the structure's order.", "With a least direct gap of only 2.83 eV in r²SCAN, the Raman strengths are rough, and in our test a gap of 1.2 eV gave ZnO the wrong strongest line. They grow fast as a gap narrows, so any error in the gap shows in them, and a laser of 2.33 eV that is near the real gap, or above it, gives other strengths, by resonance.", "Polar modes are given at their transverse frequencies, with only the Raman area that is scattered within about 15 cm⁻¹ of those. Their longitudinal and oblique waves scatter at other frequencies, up to 438 cm⁻¹, and are left out of the lines, the total and the shares.", "A separate calculation of its harmonic spectrum, by frozen waves, found no imaginary mode at its own wavevectors."]}, "run_times": {"this_property": ["r²SCAN DFPT Γ-point phonons, permittivity and Born charges with their ground state (16 atoms, 48 k-points, further k-points of its own for the field's response): 61 s on 16 vCPUs (AMD EPYC).", "r²SCAN DFPT Raman tensors and χ⁽²⁾ with their ground state (16 atoms, 48 k-points, 5×5×5 k-mesh for the density and further k-points of its own for the field's response): 6.1 min on 16 vCPUs (Intel Xeon).", "Together these used 1.9 vCPU-hours."]}}